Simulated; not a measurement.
{"formula": "Tl2BiP2S7", "space_group": "C2/c", "property": "relaxed structure and ground state", "method": {"name": "r²SCAN", "program": "dft", "spin_orbit_shift_from": {"band gap": "r²SCAN+SOC", "formation energy": "r²SCAN+SOC"}, "in_general": "The crystal is relaxed with density functional theory in a plane-wave PAW code, using r²SCAN, a meta-GGA functional, with spin. DFT starts from a learned potential's guess (PET-MAD or PET-OMat) where that lies near the starting structure, and from the starting structure too where the guess goes far. A few collinear magnetic orders are tried wherever a moment survives, and the relaxation keeps the starting symmetry unless such an order lowers it. All this is at 0 K, for perfectly ordered crystals, without zero-point energy, spin–orbit coupling, a Hubbard U or long-range dispersion forces.", "caveats": ["The edges weren't searched for, so the gap with spin–orbit coupling may be narrower."]}, "structure": {"cell": {"a": 23.335, "b": 6.758, "c": 18.845, "beta": 120.56}, "sites": [["Tl", "8f", 0.0069, 0.0425, 0.3804], ["Tl", "8f", 0.1776, 0.4977, 0.5275], ["Bi", "8f", 0.163, 0.4408, 0.7465], ["P", "8f", 0.0492, 0.4689, 0.8086], ["P", "8f", 0.1636, 0.0108, 0.1366], ["S", "8f", 0.0289, 0.4716, 0.8992], ["S", "8f", 0.0968, 0.2179, 0.8052], ["S", "8f", 0.1003, 0.2231, 0.5861], ["S", "8f", 0.1, 0.2924, 0.3035], ["S", "8f", 0.1076, 0.2607, 0.1042], ["S", "8f", 0.217, 0.0304, 0.7629], ["S", "8f", 0.2301, 0.0192, 0.0954]], "relaxed_in": "r²SCAN", "starting_structure": "a measured one from the Crystallography Open Database", "before_relaxation": {"space_group": "C2/c", "cell": {"a": 22.964, "b": 6.694, "c": 18.472, "beta": 121.2}, "sites": [["Tl", "8f", 0.011, 0.0234, 0.3864], ["Tl", "8f", 0.1819, 0.4988, 0.5269], ["Bi", "8f", 0.1605, 0.4558, 0.7454], ["P", "8f", 0.0488, 0.4824, 0.8112], ["P", "8f", 0.1624, 0.0021, 0.1348], ["S", "8f", 0.0242, 0.4837, 0.8996], ["S", "8f", 0.0985, 0.2295, 0.8104], ["S", "8f", 0.0986, 0.2356, 0.5827], ["S", "8f", 0.1015, 0.2754, 0.3088], ["S", "8f", 0.1048, 0.252, 0.0982], ["S", "8f", 0.2168, 0.0349, 0.7642], ["S", "8f", 0.2305, 0.0085, 0.0931]]}}, "values": {"volume_Å3_per_atom": 26.66, "density_g_per_cm3": 4.69, "formation_energy_eV_per_atom": -0.472, "cohesive_energy_eV_per_atom": 3.3, "band_gap_eV": 2.4, "least_direct_gap_eV": 2.48, "formation_energy_with_spin_orbit_eV_per_atom": -0.415, "band_gap_with_spin_orbit_eV": 1.85, "magnetic_order": "none"}, "measured": ["Measured at 175 K: a = 22.964 Å, b = 6.694 Å, c = 18.472 Å and β = 121.20° (McGuire et al., Chemistry of Materials, 2005; COD 4000519). The relaxed volume is 5.4% larger. In the measured cell, the relaxed fractional coordinates put every atom within 0.17 Å of its measured place."], "notes_on_the_results": {"notes": ["Relaxed Tl₂BiP₂S₇: space group C2/c, 48 atoms in the primitive cell, 26.66 Å³ per atom, 4.69 g/cm³", "Neighbours: Tl1 has 9 S at 3.19 to 3.59 Å [1 more S at 4.17 Å]. Tl2 has 5 S at 3.07 to 3.49 Å [1 more S at 3.71 Å]. Bi has 7 S at 2.76 to 3.07 Å. P1 has 3 S (1 at 1.99, 1 at 2.03 and 1 at 2.05 Å) and 1 P at 2.23 Å. P2 has 4 S at 2.03 to 2.07 Å. S1 has 1 P at 1.99 Å and 3 Tl (1 at 3.07, 1 at 3.31 and 1 at 3.50 Å). S2 and S4 have 1 P at 2.03 to 2.05 Å, 1 Bi at 2.76 to 2.86 Å (P–S–Bi 87 to 89°) and 2 Tl at 3.51 to 3.59 Å. S3 has 1 P at 2.04 Å, 1 Bi at 2.99 Å and 3 Tl (1 at 3.15, 1 at 3.39 and 1 at 3.56 Å). S5 has 1 P at 2.03 Å, 1 Bi at 3.07 Å and 2 Tl at 3.14 and 3.19 Å. S6 has 1 P at 2.07 Å, 2 Bi at 2.96 and 3.00 Å and 1 Tl at 3.44 Å. S7 has 1 P at 2.06 Å, 1 Bi at 2.76 Å (P–S–Bi 92°) and 1 Tl at 3.49 Å. The shortest Bi–P distance is 3.41 Å and Tl–P 3.67 Å.", "DFT ends in this structure both from the starting structure and from a learned potential's guess.", "Formation energy: −0.472 eV per atom, from hcp Tl (space group P6_3/mmc), rhombohedral Bi (space group R-3m), black P (space group Cmce; measured enthalpies usually start from red P or else from white P, which lies higher) and orthorhombic S₈ (space group Fddd).", "Magnetism: no moments survive from a start with parallel spins.", "Band gap (r²SCAN): 2.40 eV, indirect, from a point near k = (0, 0.33, 0) to a point near k = (0.33, 0, −0.5). The least direct gap is 2.48 eV, at Γ. Here k is in the reciprocal axes of the conventional cell.", "Band gap in r²SCAN, with spin–orbit coupling: 1.85 eV, against 2.40 eV without it. The edges weren't searched for, so the gap with it may be narrower. With it the least direct gap is 1.92 eV.", "In r²SCAN the coupling raises the formation energy by 0.057 eV per atom, to −0.415."]}, "run_times": {"this_calculation": ["The learned potential PET-MAD, first guess at the structure, which DFT may not use (48 atoms): 35 s on 4 vCPUs (AMD EPYC).", "r²SCAN single point, 3 runs (48 atoms): from 8 s (9 k-points) to 37 s (10 k-points, spin-polarised) on 16 vCPUs, summing to 66 s.", "r²SCAN relaxation, 4 runs (48 atoms): from 16 s (9 k-points, 6 steps) to 39 s (10 k-points, 9 steps) on 16 vCPUs (AMD EPYC), summing to 98 s.", "r²SCAN single point with band energies, 2 runs (48 atoms, 10 k-points): 25 s (bands at 28 k-points) and 25 s (bands at 32 k-points) on 16 vCPUs (AMD EPYC).", "r²SCAN+SOC single point with band energies (48 atoms, 9 k-points, bands at 12 k-points): 97 s on 16 vCPUs (AMD EPYC).", "Together these used 85 vCPU-minutes."]}}